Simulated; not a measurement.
{"formula": "Cu3In2GaSe6", "space_group": "C2", "property": "point defect", "of": {"defect": "Mg on Cu's site", "site": ["Cu", "2b", 0, 0.2508, 0.5]}, "method": {"name": "r²SCAN supercell at one k-point, searched from several starting structures in PBEsol, corrected for its size, and set against HSE06's band edges", "program": "VASP 6.6.1, with our DFT code for the band edges and the permittivity, and pydefect 0.10.1 for the correction"}, "notes": ["The remaining notes are on the crystal's structure and ground state.", "r²SCAN puts Cu's and Ag's filled d levels too high, so such a compound's gap is typically 0.6 to 1.1 eV too narrow, and can close."], "caution": "Some of these results are doubtful; see the notes after them.", "values": {"host_band_gap_eV": 0.95, "stable_charges": [1, 0], "transition_levels": [{"charges": "+1/0", "above_valence_band_eV": 0.94, "below_conduction_band_eV": 0.01, "kind": "shallow donor"}], "formation_energy_with_fermi_level_at_valence_band_top_eV": {"+1": -0.37, "0": 0.57}, "formation_energy_with_fermi_level_in_mid_gap_eV": 0.1, "growth_for_these_energies": {"favours_the_defect": "most", "chemical_potentials_from_elements_at_0_K_eV": {"Mg": -2.1, "Cu": -0.03}, "in_equilibrium_with": ["solid CuInSe₂ from the Materials Project", "solid InSe from the Materials Project", "solid MgSe from the Materials Project"]}}, "structure": {"cell": {"a": 8.107, "b": 11.491, "c": 12.828, "beta": 108.41}, "sites": [["Cu", "2a", 0, 0, 0], ["Cu", "2b", 0, 0.2508, 0.5], ["Cu", "4c", 0.1661, 0.502, 0.3288], ["Cu", "4c", 0.1717, 0.7517, 0.8412], ["In", "2a", 0, 0.501, 0], ["In", "2b", 0, 0.7516, 0.5], ["In", "4c", 0.1656, 1.0014, 0.3295], ["Ga", "4c", 0.1659, 0.2509, 0.8318], ["Se", "4c", 0.0745, 0.6287, 0.6802], ["Se", "4c", 0.0765, 0.8686, 0.1552], ["Se", "4c", 0.089, 0.3692, 0.1752], ["Se", "4c", 0.0968, 0.1321, 0.6652], ["Se", "4c", 0.2306, 0.3798, 0.4897], ["Se", "4c", 0.2326, 0.1303, -0.0034]], "relaxed_in": "r²SCAN", "starting_structure": "a calculated one from the Materials Project"}, "ground_state": {"method": "r²SCAN", "program": "our DFT code", "energy_above_hull_meV_per_atom": 4, "magnetic_order": "none"}, "notes_on_the_results": {"notes": ["Charges from +1 to −1 were calculated, in a supercell of 72 atoms whose images lie 11.5 Å apart. There, at one mean-value k-point, away from Γ, VASP relaxed twelve defect structures with PBEsol, and then, with r²SCAN, the best at each charge that the defect held. A relaxation stops, often at its first step in the second functional, once it is predicted to gain under 4 meV more in the first or 8 meV in the second, and that gain is counted. One that runs out of steps may have up to 50 meV left. The size correction (after Kumagai and Oba) uses a static permittivity of 11.7 to 12.3 by axis, from our DFT code's perturbation theory with r²SCAN. That functional gives this crystal a direct gap of only 0.20 eV, so the permittivity is a rough one, from a coarse k-mesh that avoids the points of high symmetry. Of three sites it is on the one that is lowest at a charge of +1, by 0.03 and 0.04 eV in PBEsol. Its other charges were started only there, and on another site its levels may differ. Of the four sites that Cu has, only three were calculated.", "Aligned by the mean electrostatic potential, HSE06's valence-band top lies 0.58 eV below r²SCAN's, and its conduction-band bottom 0.17 eV above r²SCAN's, whose gap is 0.20 eV with the supercell's settings. Unless it is said below, a deep level stays put while those edges move, so its depth changes by that edge's shift.", "The level (+1/0) is shallow: no deeper state of its electron was found by a search that began in PBEsol, and a hydrogen-like model with a calculated band mass of 0.079 free-electron masses binds it by under 0.01 eV.", "At a charge of +1, it has 4 Se at 2.55 Å, where Cu had 4 Se at 2.43 Å.", "These energies put the crystal 4 meV per atom above its competing phases of other formulas, which is within the functional's error, so it is taken as level with them, which narrows the chemical potentials' range or fixes them.", "At a charge of −1 the extra electrons spread widely from each of the search's usual starting structures that settled in PBEsol, whose conduction band lies too low. So four distorted starting structures were relaxed again at a k-point where that band lies 0.31 eV higher. None gave a settled structure with those electrons localised in the gap. A DX centre isn't ruled out.", "With the Fermi level less than 0.37 eV above the valence-band top its energy is below zero, so it would form until it had pushed the Fermi level back.", "With so narrow a gap in r²SCAN the bands are far from parabolic, so the band mass is rough, and so is a shallow level's depth. Only the nearest neighbours are listed, so longer bonds may be left out."], "on_the_method": {"known_error": "Twenty donors' levels were 0.15 eV from measured ones on average, but the seven deeper than 0.1 eV were 0.4 off and the worst 1.4; formation energies were 0.5 eV off for Schottky and Frenkel pairs, nearly all in halides, and a like calculation of neutral oxygen vacancies was 0.8 eV off."}}, "run_times": {"this_property": ["Our DFT code, r²SCAN single point (24 atoms, 18 k-points): 31 s on 4 vCPUs (AMD EPYC).", "Our DFT code, HSE06 single point, 2 runs (24 atoms, 30 k-points): 5.0 to 5.2 min each on 32 vCPUs (AMD EPYC).", "Our DFT code, HSE06 single point with band energies (24 atoms, 30 k-points, bands at 5 k-points): 8.4 min on 32 vCPUs (AMD EPYC).", "Our DFT code, r²SCAN single point with band energies (24 atoms, 45 k-points, bands at 4 k-points): 22 s on 16 vCPUs (AMD EPYC).", "Our DFT code, r²SCAN DFPT permittivity and Born charges with their ground state (24 atoms, 18 k-points): 20 min on 16 vCPUs (AMD EPYC).", "Our DFT code, r²SCAN DFPT Γ-point phonons with their ground state (24 atoms, 18 k-points): 3.8 min on 16 vCPUs (AMD EPYC).", "pydefect, finite-size charge corrections, 11 runs: 3 to 4 s each on 4 vCPUs (AMD EPYC), summing to 36 s.", "Its runs, timed or not, include those on the perfect crystal, and any on an element, but not those behind its hull of competing phases."]}}